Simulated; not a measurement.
{"formula": "ZrIrSn", "space_group": "P-62c", "property": "relaxed structure and ground state", "method": {"name": "PBEsol", "program": "dft", "in_general": "The crystal is relaxed with density functional theory in a plane-wave PAW code, using PBEsol, a GGA functional, with spin. DFT starts from a learned potential's guess (PET-MAD or PET-OMat) where that lies near the starting structure, and from the starting structure too where the guess goes far. A few collinear magnetic orders are tried wherever a moment survives, and the relaxation keeps the starting symmetry unless such an order lowers it. All this is at 0 K, for perfectly ordered crystals, without zero-point energy, spin–orbit coupling, a Hubbard U or long-range dispersion forces."}, "values": {"volume_Å3_per_atom": 18.79, "density_g_per_cm3": 11.84, "formation_energy_eV_per_atom": -0.781, "band_gap_eV": 0.0, "magnetic_order": "none"}, "structure": {"cell": {"a": 7.316, "c": 7.299}, "sites": [["Zr", "6h", 0.0201, 0.4053, 0.25], ["Ir", "2b", 0, 0, 0.25], ["Ir", "4f", "1/3", "2/3", 0.5388], ["Sn", "6g", 0.7291, 0, 0]], "relaxed_in": "PBEsol", "starting_structure": "a calculated one from the Materials Project", "before_relaxation": {"space_group": "P-62c", "cell": {"a": 7.352, "c": 7.406}, "sites": [["Zr", "6h", 0.0189, 0.4045, 0.25], ["Ir", "2b", 0, 0, 0.25], ["Ir", "4f", "1/3", "2/3", 0.5385], ["Sn", "6g", 0.7296, 0, 0]]}}, "notes_on_the_results": {"notes": ["Relaxed ZrIrSn: space group P-62c, 18 atoms in the primitive cell, 18.79 Å³ per atom, 11.84 g/cm³", "Neighbours: Zr has 5 Ir (2 at 2.82, 1 at 2.89 and 2 at 2.99 Å), 6 Sn (2 at 3.05, 2 at 3.08 and 2 at 3.22 Å) and 4 Zr (2 at 3.66 and 2 at 3.68 Å). Ir1 has 6 Sn at 2.69 Å and 3 Zr at 2.89 Å. Ir2 has 3 Sn at 2.71 Å, 6 Zr (3 at 2.82 and 3 at 2.99 Å) and 1 Ir at 3.08 Å. Sn has 4 Ir (2 at 2.69 and 2 at 2.71 Å) and 6 Zr (2 at 3.05, 2 at 3.08 and 2 at 3.22 Å). The shortest Sn–Sn distance is 3.43 Å.", "Formation energy: −0.781 eV per atom, from hcp Zr (space group P6_3/mmc), fcc Ir (space group Fm-3m) and white Sn (space group I4_1/amd; PBEsol puts this form 26 meV per atom lower than grey Sn).", "Magnetism: no moments. No lower state came from starting with parallel or opposed spins.", "Band gap (PBEsol): none, so it is a metal. The density of states at the Fermi level, averaged over about 0.1 eV, is 0.43 per eV per atom."]}, "run_times": {"this_calculation": ["The learned potential PET-MAD, first guess at the structure, which DFT may not use (18 atoms): 11 s on 4 vCPUs (AMD EPYC).", "PBEsol single point, 11 runs (18 atoms): from 14 s (5×5×5 k-mesh, light settings) to 38 s (7×7×7 k-mesh) on 4 vCPUs (AMD EPYC), summing to 4.3 min.", "PBEsol single point, 2 runs (36 atoms, spin-polarised, light settings): 60 s (90 k-points) and 88 s (108 k-points) on 16 vCPUs.", "PBEsol relaxation (18 atoms, 5×5×5 k-mesh, 7 steps): 23 s on 16 vCPUs (Intel Xeon).", "PBEsol single point with band energies (18 atoms, 162 k-points, bands at 80 k-points): 41 s on 16 vCPUs (Intel Xeon).", "Together these used 75 vCPU-minutes."]}}